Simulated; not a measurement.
{"formula": "Gd3Pd2", "space_group": "P2_1/c", "property": "magnetic moments under pressure", "method": {"name": "r²SCAN, from cells of slightly less and more volume with the shape and atoms relaxed, at 0 K", "program": "dft", "known_error": "In our tests of r²SCAN on three strongly magnetic metals, the net moment's fall with pressure was within 12% of the measured one in two of them, but three times too small in YFe₂, and in 29 crystals whose d ln m/d ln V was 1 or more, another meta-GGA found no magnetic order in half, and typically differed by a factor of two in the rest."}, "notes": ["The remaining notes are on the crystal's structure and ground state.", "r²SCAN can choose the wrong magnetic order in a metal."], "caution": "The crystal's structure or ground state is in some doubt; see the notes after the results.", "structure": {"cell": {"a": 4.024, "b": 8.155, "c": 7.473, "beta": 90.51}, "sites": [["Gd", "2a", 0, 0, 0], ["Gd", "4e", 0.4963, 0.1706, 0.3408], ["Pd", "4e", 0.0046, 0.628, 0.868]], "relaxed_in": "r²SCAN", "starting_structure": "a calculated one from the Materials Project"}, "values": {"log_moment_slope_with_log_volume": 0.1, "hydrostatic_bulk_modulus_GPa": 71.3}, "ground_state": {"method": "r²SCAN", "program": "dft", "energy_above_hull_meV_per_atom": 35, "magnetic_order": "antiferromagnetic", "kind_of_order_is_decided_in_this_method": false}, "notes_on_the_results": {"notes": ["With 2% less and more volume (steps of 0.02 in ln V), and the shape and atoms relaxed, in the same magnetic order, the pressure changes by +1.49 and −1.37 GPa, which is a bulk modulus of 71.3 GPa. Each 1% of volume changes a by 0.45%, b by 0.40% and c by 0.15%, and the angles too.", "The integral of the spin density's size, which is 4.56 μB per atom, changes by −0.20% when squeezed and by +0.21% when stretched, so d ln m/d ln V is 0.10.", "The remaining notes are on the crystal's structure and ground state.", "The crystal's structure is within 0.1 Å of space group Pbam.", "The crystal's relaxation began in space group P4/mbm with 10 atoms in the primitive cell, and didn't keep that symmetry.", "Another structure of this formula, one built by analogy with a form of Gd₃Ni₂, in space group C2/m, lies 22 meV per atom below the crystal.", "The magnetic order is undecided, since the lowest states are too close to rank with confidence."]}, "run_times": {"this_property": ["r²SCAN relaxation in a fixed cell, 9 runs (20 atoms, 200 k-points, spin-polarised): from 59 s (1 step) to 2.9 min (3 steps) on 16 vCPUs (AMD EPYC), summing to 17 min."]}}